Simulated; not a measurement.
{"formula": "LiLaPdSn", "space_group": "F-43m", "property": "Mössbauer parameters", "of": {"nucleus": "119Sn"}, "method": {"name": "r²SCAN", "program": "dft", "known_error": "In our tests its isomer shifts missed 27 measured ones by 0.12 mm/s on average, and its splittings were typically a quarter off, and too large for tin(II)."}, "notes": ["The parameters are for atoms at rest. Velocities are for the γ ray of 23.87 keV.", "The isomer shift is against CaSnO₃ or SnO₂, from the density at the nucleus by a straight line that is fitted to the measured shifts of 27 sites. How well it ranks similar crystals hasn't been tested.", "The values leave out spin–orbit coupling.", "The remaining notes are on the crystal's structure and ground state.", "In an intermetallic compound, boride, carbide or silicide of a transition metal, the gap in r²SCAN can be too wide as well as too narrow."], "structure": {"cell": {"a": 6.961}, "sites": [["Li", "4a", 0, 0, 0], ["La", "4c", 0.25, 0.25, 0.25], ["Pd", "4b", 0.5, 0.5, 0.5], ["Sn", "4d", 0.75, 0.75, 0.75]], "relaxed_in": "r²SCAN", "starting_structure": "a calculated one from the Open Quantum Materials Database"}, "values": {"sites": {"Sn": {"isomer_shift_mm_per_s": 1.7, "quadrupole_splitting_mm_per_s": 0}}}, "ground_state": {"method": "r²SCAN", "program": "dft", "energy_above_hull_meV_per_atom": 0, "magnetic_order": "none"}, "notes_on_the_results": {"notes": ["By Löwdin's projections, Sn's valence shell holds 1.37 s and 3.25 p electrons. These counts move charge from anions to cations, so they compare only between sites with like neighbours, and to about 0.03 electron. In a few test crystals an s electron was worth about +3.6 mm/s of shift, and a p electron −0.4."]}, "run_times": {"this_property": ["r²SCAN single point with electric field gradients (4 atoms, 432 k-points): 3 s on 4 vCPUs (AMD EPYC).", "r²SCAN single point (4 atoms, 432 k-points): 10 s on 4 vCPUs (Intel Xeon).", "Together these used 52 vCPU-seconds."]}}